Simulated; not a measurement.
{"property": "charge levels of a point defect", "host": "β-Ga₂O₃", "formula": "Ga2O3", "space_group": "C2/m", "defect": "Zr on a site of Ga", "symbol": "Zr_Ga", "method": "The defects' values and the gaps are calculated by DFT, and not measured. The main ones are the hybrid HSE06's, with PBE0's and r²SCAN's beside them where those were obtained. The program is the DFT code, a plane-wave PAW code, at 420 eV, with one mean-value k-point in each supercell. In every functional the cell is held at r²SCAN's lattice, and the host's sites and the distances between them are r²SCAN's. At each charge r²SCAN relaxed many starts in the small cell (sites, bonds made or broken, spins and random moves), and the best of those in the main cell. HSE06 then relaxed the best few at the charges that might be stable, with further starts where a carrier might settle on one atom. PBE0, whose gap is wider, relaxed HSE06's lowest states again. Charged cells have Kumagai and Oba's correction (Phys. Rev. B 89, 195205), by our own code, with the static permittivity. Band edges are the perfect crystal's in the same functional, a hybrid's from a coarse mesh plus r²SCAN's change to a fine one, and they aren't shifted to the measured gap. As a check of the size, r²SCAN's lowest structures were relaxed again in the large cell. There is no spin–orbit coupling, dispersion term or vibrational energy. Each run's spin is collinear and fixed. Open shells with no net spin were tried only on dangling bonds in a covalent crystal, or where some moments had turned over by themselves. Holes on separate anions were mostly tried only with parallel spins, so their net spin is undecided.", "known_error": "Against 60 measured levels of pairs, most of them in Si and none a deep one in an oxide, this method's HSE06 missed by 0.09 eV on average and by at most 0.42, so close levels or spins may be in the wrong order, and 14 of the 60 came out metastable or at or beyond a band's edge. Against 18 measured binding energies HSE06 missed by 0.21 eV on average and by at most 0.74, nearly always binding too strongly. Other functionals' values weren't checked against measurements. Levels in wide-gap oxides and nitrides are probably less sure, since they move with the share of exact exchange. The large cell moved about 95% of r²SCAN's levels and bindings by 0.09 eV or less, though it tends to move a layered host's further. Searching 61 defects again, with three times the random moves, found a lower state in HSE06 for 5 of them, by 0.2 to 0.5 eV, and at 7 of 183 stable charges.", "definitions": "Each charge has the lowest sites, shape and spin that were found for it, so a level may join states on unlike sites. Levels are thermodynamic. Stable charges, structures and unlabelled values are HSE06's. A level at or just beyond an edge is of a localised state, and may lie inside the real gap, above all where HSE06's is too narrow. Another functional's values are for the same charges, from its own valence band, and may lie outside its own gap. They're left out where no such state was obtained in it, or its lowest isn't counted. A state isn't counted if a carrier has over 30% of its weight spread on the far half of the atoms, so shallow, hydrogen-like levels are missing, and such a donor or acceptor shows as charged across the gap. Nor is one in which the host breaks down at an extreme charge, by joining its anions with more holes than the parts bring or by further atoms leaving their sites, though most that have a milder charge's shape do count, as do most pairs with v_O at +2. Such states weren't searched in full. A state's energy is its cell's less the perfect cell's, with its electrons exchanged at the valence band's top and no reservoir for its atoms. Its nearest atoms are in Å from its middle. An atom's moment is the spin in its share of the cell, which can be a neighbour's dangling bond's. A small v is a vacancy.", "band_gap_eV": {"HSE06": 4.18, "PBE0": 4.9, "r2SCAN": 3.03}, "stable_charges_in_HSE06": [1], "charge_transition_levels": [], "states": [{"method": "HSE06", "charge": 1, "stable_for_fermi_levels_eV": [0.0, 4.18], "net_spin_μB": 0, "structure": "One Zr lies on a 6-fold site of Ga, with 6 O at 2.02 to 2.17 Å.", "energy_eV": {"HSE06": -409.544}, "of_which_Kumagai_Oba_correction_eV": 0.247, "nearest_atoms": ["Zr 0.00 0.00 0.00", "O 0.35 -1.62 -1.15", "O 0.35 1.62 -1.15", "O -2.01 0.00 -0.28", "O 1.97 0.00 0.76", "O -0.15 -1.55 1.51", "O -0.15 1.55 1.51"]}], "search": {"charges_tried": [-1, 0, 1], "r2SCAN_relaxations_in_the_small_cell": 191, "r2SCAN_relaxations_in_the_main_cell": 5, "HSE06_relaxations": 1}, "host_crystal": {"lattice": "relaxed in r²SCAN", "primitive_cell_Å": ["0.0000 3.0389 0.0000", "-1.3883 0.0000 5.6397", "6.1273 -1.5195 0.0024"], "atoms_Å": ["Ga 0.7000 0.0000 1.6630", "Ga 4.0390 1.5195 3.9792", "Ga 3.9246 0.0000 1.0480", "Ga 0.8144 1.5195 4.5941", "O 1.1667 0.0000 3.4363", "O 3.5723 1.5195 2.2059", "O 2.0360 0.0000 0.3591", "O 2.7030 1.5195 5.2830", "O 5.0319 0.0000 4.2674", "O -0.2929 1.5195 1.3748"], "static_permittivity_in_r2SCAN_xx_yy_zz": [10.2, 10.4, 12.2], "supercells": {"small": {"atoms": 80, "nearest_image_Å": 9.5}, "main": {"atoms": 170, "nearest_image_Å": 12.6, "matrix": [[-2, -2, -1], [-4, 1, 0], [1, -1, -2]], "k_point": [0.23, -0.188, -0.083]}, "large": {"atoms": 340, "nearest_image_Å": 16.3}}}, "notes_on_the_results": {"notes_with_values_in_HSE06_unless_they_name_another_method": ["In HSE06 the host traps a hole by itself, 0.24 eV from the band's edge, so a further one that a defect holds no more than 0.05 eV deeper isn't counted."]}, "run_times": ["search of many r²SCAN relaxations, four at a time, in the small cell, 3 runs (80 atoms): 474 to 942 s each on 16 vCPUs (AMD EPYC).", "r²SCAN relaxation, in the main cell, 6 runs: 52 to 183 s each on 8 vCPUs (AMD EPYC).", "HSE06 band edges, in the primitive cell (10 atoms): 16 s on 32 vCPUs (AMD EPYC).", "r²SCAN band edges, in the primitive cell, 2 runs (10 atoms): 4 to 44 s each on 32 vCPUs (AMD EPYC).", "HSE06 relaxation, in the main cell, 2 runs: 7 s each on one H100.", "r²SCAN relaxation, in the large cell: 58 s on 32 vCPUs (AMD EPYC).", "r²SCAN relaxation, in the large cell: 6 s on one H100.", "PBE0 relaxation, in the main cell, 2 runs: 6 to 7 s each on one H100.", "PBE0 band edges, in the primitive cell (10 atoms): 13 s on 32 vCPUs (AMD EPYC)."]}